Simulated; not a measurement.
{"formula": "C26H32N4NiO4P2S4", "space_group": "P-1", "property": "relaxed structure and formation energy", "method": {"name": "r²SCAN+rVV10", "program": "dft", "known_error": "On molecular and organic crystals with hydrogen in our tests, none with a Hubbard U, it put 14 formation energies 0.1 eV per atom below their measured enthalpies, and made volumes 5% too small, on average. Its competing phases and elements may have used any of our builds. Put on one zero, their energies agreed within 0.13 meV per atom in nine of ten, but about one magnetic run in fifty ended in another state."}, "notes": ["The hull is built from a list of measured and predicted phases of these elements, in the same method. Most of those were relaxed by a learned potential and then loosely by DFT, which in a few left the potential's cell as it was.", "In our tests the cohesive energies of 22 transition metals missed by 0.4 eV per atom on average, and a compound carries its elements' errors in proportion.", "The formation energy leaves out zero-point energy, which matters with so much hydrogen, and in our tests those of compounds rich in N–H bonds lay 0.06 to 0.19 eV per atom below their measured enthalpies.", "The cohesive energy is relative to free atoms, and not to free molecules.", "An organic compound can lie far above the hull and still keep, since its bonds change only over high barriers.", "The groups are judged by their atoms' distances, and leave out bonds to metals.", "A label such as N1 counts that element's sites, in the structure's order.", "Our list of phases has no other structure of this formula, so none was compared.", "Without a U, the gap in r²SCAN+rVV10 of a compound with moments on an open d shell can be several times too narrow.", "r²SCAN+rVV10 can choose the wrong magnetic order, or give one to a crystal that really has none."], "caution": "Some of these results are doubtful; see the notes after them.", "values": {"formation_energy_eV_per_atom": -0.199, "energy_above_hull_meV_per_atom": 200, "cohesive_energy_eV_per_atom": 4.72, "band_gap_eV": 2.2, "gap_is_direct": false, "least_direct_gap_eV": 2.68, "density_g_per_cm3": 1.56, "volume_Å3_per_atom": 10.42, "magnetic_order": "ferromagnetic", "kind_of_order_is_decided_in_this_method": false, "net_moment_μB_per_formula_unit": 2.0, "covalent_groups_of_non_metals_per_formula_unit": {"C5H6N2": 2, "C8H10O2PS2": 2}, "dimensions_of_bonding": 0, "is_polar": false, "nearest_neighbours_Å": {"N–H": 1.01, "H–C": 1.08, "N–C": 1.34, "C–O": 1.36, "C–C": 1.37, "P–O": 1.61, "P–S": 1.99, "N–Ni": 2.07}, "neighbours": {"N1": "2 C at 1.34 and 1.35 Å (117° apart) and 1 Ni at 2.07 Å", "N2": "2 H at 1.01 Å (116° apart) and 1 C at 1.34 Å", "H1, H2, H3, H5, H6, H7, H8, H10, H11, H12, H13, H14, H15 and H16": "1 C at 1.08 to 1.09 Å", "H4": "1 N at 1.01 Å, facing 1 S at 2.54 Å (N–H···S 141°)", "H9": "1 N at 1.01 Å, facing 1 O at 1.96 Å (N–H···O 175°)", "Ni": "2 N at 2.07 Å (180° apart) and 4 S (2 at 2.46 and 2 at 2.51 Å) [NiN₂S₄ octahedron, angles 83 to 97°]", "C1, C6, C8, C9, C10 and C12": "1 H at 1.08 Å and 2 C at 1.37 to 1.41 Å (C–C–C 119 to 121°)", "C2 and C5": "1 H at 1.08 Å, 1 N at 1.34 to 1.35 Å and 1 C at 1.37 to 1.38 Å (N–C–C 124°)", "C3 and C13": "3 H at 1.09 Å and 1 O at 1.43 Å", "C4": "1 N at 1.34 Å and 2 C at 1.41 Å", "C7": "2 C at 1.40 Å (119° apart) and 1 P at 1.79 Å", "C11": "1 O at 1.36 Å and 2 C at 1.39 and 1.40 Å", "P": "1 O at 1.61 Å, 1 C at 1.79 Å and 2 S at 1.99 and 2.01 Å", "O1": "1 C at 1.43 Å and 1 P at 1.61 Å (C–O–P 118°)", "O2": "2 C at 1.36 and 1.43 Å (117° apart)", "S1 and S2": "1 P at 1.99 to 2.01 Å and 1 Ni at 2.46 to 2.51 Å (P–S–Ni 83°)"}, "lowest_mixture_of_other_formulas": [{"formula": "C", "share_of_atoms": 0.299}, {"formula": "CH4", "space_group": "I-43m", "share_of_atoms": 0.285, "formation_energy_eV_per_atom": -0.258, "structure_is_from": "the Materials Project"}, {"formula": "(NH4)4P2O7", "space_group": "C2/c", "share_of_atoms": 0.208, "formation_energy_eV_per_atom": -1.087, "structure_is_from": "the Materials Project"}, {"formula": "(NH4)2P2S6", "space_group": "I222", "share_of_atoms": 0.097, "formation_energy_eV_per_atom": -0.406, "structure_is_from": "our own calculations"}, {"formula": "(NH4)2S", "space_group": "Fm-3m", "share_of_atoms": 0.047, "formation_energy_eV_per_atom": -0.377, "structure_is_from": "OQMD"}, {"formula": "Ni3S4", "space_group": "Fd-3m", "share_of_atoms": 0.032, "formation_energy_eV_per_atom": -0.506, "structure_is_from": "the Materials Project"}, {"formula": "NH4PO2N2H4", "space_group": "P2_1/c", "share_of_atoms": 0.032, "formation_energy_eV_per_atom": -0.828, "structure_is_from": "the Materials Project"}], "energy_above_that_mixture_meV_per_atom": 200}, "structure": {"cell": {"a": 8.142, "b": 10.134, "c": 10.84, "alpha": 63.61, "beta": 84.86, "gamma": 72.06}, "sites": [["N", "2i", 0.0577, 0.1216, 0.0927], ["N", "2i", 0.178, 0.3951, 0.2447], ["H", "2i", 0.0413, 0.8997, 0.3941], ["H", "2i", 0.1253, 0.551, 0.8721], ["H", "2i", 0.0977, 0.1078, 0.4668], ["H", "2i", 0.0961, 0.5003, 0.2273], ["H", "2i", 0.1443, 0.4668, 0.5003], ["H", "2i", 0.1841, 0.718, 0.9613], ["H", "2i", 0.1642, 0.9584, 0.6392], ["H", "2i", 0.2696, 0.6718, 0.4505], ["H", "2i", 0.2986, 0.3698, 0.2825], ["H", "2i", 0.3069, -0.0229, 0.1566], ["H", "2i", 0.3028, 0.8693, 0.4853], ["H", "2i", 0.3908, 0.1312, 0.2479], ["H", "2i", 0.3946, 0.2157, 0.9068], ["H", "2i", 0.4771, 0.5743, 0.1435], ["H", "2i", 0.487, 0.1207, 0.4933], ["H", "2i", 0.4856, 0.7757, 0.4182], ["Ni", "1a", 0, 0, 0], ["C", "2i", 0.0257, 0.655, 0.8632], ["C", "2i", 0.0585, 0.748, 0.9133], ["C", "2i", 0.0927, 0.0793, 0.5763], ["C", "2i", 0.1392, 0.3057, 0.197], ["C", "2i", 0.2138, 0.0819, 0.1529], ["C", "2i", 0.2237, 0.4578, 0.5805], ["C", "2i", 0.2572, 0.328, 0.7083], ["C", "2i", 0.2599, 0.1677, 0.2055], ["C", "2i", 0.2956, 0.5751, 0.5518], ["C", "2i", 0.3657, 0.317, 0.8078], ["C", "2i", 0.402, 0.5636, 0.6523], ["C", "2i", 0.438, 0.4338, 0.7802], ["C", "2i", 0.4407, 0.8074, 0.5021], ["P", "2i", 0.1578, 0.1802, 0.7446], ["O", "2i", 0.1701, 0.1784, 0.596], ["O", "2i", 0.4761, 0.6741, 0.6325], ["S", "2i", 0.0918, 0.7583, 0.2136], ["S", "2i", 0.2879, 0.9787, 0.8939]], "relaxed_in": "r²SCAN+rVV10", "before_relaxation": {"source": "a measured one from the Crystallography Open Database", "space_group": "P-1", "cell": {"a": 8.302, "b": 10.266, "c": 10.992, "alpha": 64.18, "beta": 85.41, "gamma": 73.06}, "sites": [["N", "2i", 0.0586, 0.1236, 0.0919], ["N", "2i", 0.1823, 0.397, 0.2392], ["H", "2i", 0.01, 0.911, 0.391], ["H", "2i", 0.094, 0.575, 0.872], ["H", "2i", 0.101, 0.107, 0.481], ["H", "2i", 0.106, 0.488, 0.225], ["H", "2i", 0.144, 0.455, 0.529], ["H", "2i", 0.16, 0.73, 0.95], ["H", "2i", 0.17, 0.968, 0.63], ["H", "2i", 0.272, 0.646, 0.474], ["H", "2i", 0.286, 0.375, 0.269], ["H", "2i", 0.289, 0.003, 0.148], ["H", "2i", 0.312, 0.847, 0.505], ["H", "2i", 0.365, 0.146, 0.231], ["H", "2i", 0.387, 0.23, 0.887], ["H", "2i", 0.489, 0.579, 0.152], ["H", "2i", 0.491, 0.153, 0.484], ["H", "2i", 0.493, 0.762, 0.423], ["Ni", "1a", 0, 0, 0], ["C", "2i", 0.0191, 0.6587, 0.8631], ["C", "2i", 0.0531, 0.7496, 0.9118], ["C", "2i", 0.095, 0.082, 0.5754], ["C", "2i", 0.1422, 0.3066, 0.1927], ["C", "2i", 0.212, 0.0892, 0.1484], ["C", "2i", 0.2242, 0.4499, 0.5899], ["C", "2i", 0.2554, 0.323, 0.7128], ["C", "2i", 0.2591, 0.1747, 0.1988], ["C", "2i", 0.2954, 0.5651, 0.561], ["C", "2i", 0.3651, 0.3134, 0.8088], ["C", "2i", 0.4012, 0.5545, 0.6577], ["C", "2i", 0.4351, 0.4291, 0.7804], ["C", "2i", 0.4431, 0.7946, 0.5111], ["P", "2i", 0.1576, 0.1771, 0.7476], ["O", "2i", 0.1738, 0.1744, 0.6023], ["O", "2i", 0.4755, 0.6646, 0.6381], ["S", "2i", 0.0855, 0.7634, 0.2136], ["S", "2i", 0.2813, 0.9812, 0.8946]]}}, "measured": ["Measured at an unlisted temperature: a = 8.302 Å, b = 10.266 Å, c = 10.992 Å, α = 64.18°, β = 85.41° and γ = 73.06° (Aragoni et al., Journal of the Chemical Society, Dalton Transactions, 2001; COD 7702549). The relaxed volume is 5.5% smaller. In the measured cell, the relaxed fractional coordinates put every atom but H within 0.13 Å of its measured place, and every H within 0.32 Å. A measured place of H is often rough, above all where it was found with X-rays, which hardly see H and put it too near the atom that it is bonded to."], "notes_on_the_results": {"notes": ["DFT reaches this structure both by itself and after a learned potential has taken the relaxation's first steps. No distortion of lower symmetry was looked for, except any that an order of spins or orbitals brings, so the crystal may be unstable against one.", "Another state ties with parallel spins, which are shown by convention.", "Its volume ends 6% smaller than in the measured structure from which it began. The calculation leaves out thermal and zero-point expansion.", "Through its 2 N and 4 S, Ni shares edges with 2 P. Through its 1 O and 2 S, P shares an edge with 1 Ni. That count leaves out C.", "The strongest bonds, judged by their lengths, form separate NiC₂₆P₂O₄N₄H₃₂S₄ groups, and the shortest contact between those is H–O at 1.96 Å. Between atoms other than H it is N–O at 2.97 Å.", "The formation energy is relative to N₂ molecules, H₂ molecules, ferromagnetic fcc Ni, graphite, black P (measured enthalpies usually start from red P or else from white P, which lies higher), O₂ molecules and orthorhombic S₈.", "The magnetic order is undecided, since the lowest states are too close to rank with confidence. The spins lie 8.1 Å or more apart and hardly couple, so they would be paramagnetic at all but the lowest temperatures.", "The band gap runs from the top of the valence bands at the zone-boundary point k = (0.5, 0, −0.5) in the majority spin to the bottom of the conduction bands at Γ in the other. The least direct gap within one spin lies at the zone-boundary point k = (0.5, 0.5, 0). Here k is in the reciprocal axes of the conventional cell."]}, "run_times": {"relaxation_and_ground_state": ["The learned potential PET-OMat, first guess at the structure, which DFT may not use (73 atoms): 37 s on 4 vCPUs (Intel Xeon).", "r²SCAN+rVV10 single point, 17 runs: from 6 s (73 atoms, 12 k-points, light settings) to 54 s (73 atoms, 64 k-points) on 16 vCPUs, summing to 6.9 min.", "r²SCAN+rVV10 relaxation, 9 runs: from 25 s (73 atoms, 18 k-points, 2 steps) to 2.1 min (73 atoms, 64 k-points, spin-polarised, 2 steps) on 16 vCPUs, summing to 9.0 min.", "r²SCAN+rVV10 single point with band energies, 2 runs (73 atoms, 64 k-points, spin-polarised): 2.1 min (bands at 68 k-points) and 2.9 min (bands at 67 k-points) on 16 vCPUs (Intel Xeon).", "Together these used 5.6 vCPU-hours."]}}